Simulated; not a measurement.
{"material": "amorphous Al₈₀La₁₅Ca₅ oxide", "family": "silicate glasses and oxynitrides", "design": {"base": "Al", "second": "La", "second_percent": 15, "third": "Ca", "third_percent": 5, "fourth": null, "fourth_percent": 0, "nitrogen": 0}, "nominal_atomic_percent": {"Al": 32.32, "Ca": 2.02, "La": 6.06, "O": 59.6}, "method": "One cell of this glass, which learned potentials quenched from the melt and DFT then relaxed. One cell's values scatter about the glass's. Springs kept the hot anions from pairing. So fast a quench leaves more disorder than a real glass has, and the composition may really crystallise or unmix. VASP then calculated the cells in r²SCAN+rVV10 at one k-point, without spin. A cell counts as relaxed if no force is over 0.15 eV/Å. A learned potential proposes how the ions follow a strain or a field, and directions in which it slides are pinned. That can leave one cell's modulus a fifth too high. The moduli are Voigt's averages, an upper bound. Neighbours are counted within 1.32 times the cation's usual distance to its three nearest anions, and their means are over the cations. The mean bond length averages each kind of bond's median. The formation energy is from the elements' crystals and molecules, whose runs had their own cutoff and k-meshes, with no correction. The electrons' responses are plain r²SCAN's. The spectrum is of independent electrons on a finer mesh, with the empty bands raised by HSE06's shift. Tauc's line is fitted where α is 30,000 to 200,000 per cm, and no gap is given where it ends well below the cells' lowest transitions. The index is at 633 nm, from ε∞ in a finite field, with that spectrum's dispersion.", "check_against_measurements": {"summary": "Against measurements on dense films and bulk glasses of oxides and oxynitrides, this method's mean error, and its root-mean-square error in a change, were: density 1% low and 5% (45 cases); Young's modulus 18% low and 21% (29 cases); index 1% high and 3% (34 cases); dielectric constant κ 3% low and 37% (76 cases); Tauc gap 13% low and 23% (31 cases, and 1 with no value). Over amorphous materials of all sorts, they were 1% high and 2% for 50 bond lengths, and 1% high and 13% for 53 coordination numbers. No formation energy or thermal conductivity was compared.", "properties": {"density": {"bar": "met", "least_change_taken_as_resolved": "12%"}, "Young's modulus": {"bar": "missed, with an error in a change of 21% (23% among films), against a bar of 11% and 64% for predicting no change", "least_change_taken_as_resolved": "26%"}, "refractive index": {"bar": "missed, with an error in a change of 4.1% among films, against a bar of 3.5% and 19% for predicting no change", "least_change_taken_as_resolved": "7%"}, "dielectric constant κ": {"bar": "missed, with an error in a change of 37% (45% among films), against a bar of 15% and 90% for predicting no change", "least_change_taken_as_resolved": "45%"}, "Tauc gap": {"bar": "missed, with an error in a change of 23%, against a bar of 9% and 39% for predicting no change", "least_change_taken_as_resolved": "26%"}, "mean bond length": {"bar": "missed, with an error in a change of 2.7% among films, against a bar of 2% and 22% for predicting no change", "least_change_taken_as_resolved": "4%"}, "mean coordination number": {"bar": "missed, with an error in a change of 13% (15% among films), against a bar of 10% and 69% for predicting no change", "least_change_taken_as_resolved": "17%"}}}, "atoms_in_the_cell": {"Al": 32, "Ca": 2, "La": 6, "O": 59}, "density_g_per_cm3": 3.775, "youngs_modulus_gpa": 126.462, "mean_coordination": 4.925, "mean_bond_length_angstrom": 1.998, "formation_energy_ev_per_atom": -3.343, "bulk_modulus_gpa": 100.119, "shear_modulus_gpa": 49.036, "failures": [], "structure_from_the_learned_potential": {"cubic_cell_side_angstrom": 10.6, "positions_angstrom": {"Al": [[8.568, 5.727, 1.901], [2.686, 3.397, 0.592], [2.815, 0.932, 9.728], [7.188, 5.744, 4.51], [4.507, 5.427, 9.598], [4.121, 1.577, 5.363], [9.279, 6.13, 6.732], [4.821, 10.096, 7.863], [7.594, 9.949, 9.005], [9.545, 1.739, 5.11], [5.112, 5.578, 2.238], [1.205, 5.755, 2.201], [2.718, 9.954, 4.586], [5.423, 1.515, 10.324], [8.315, 8.469, 4.924], [4.02, 1.05, 2.139], [10.106, 4.68, 4.319], [7.073, 0.527, 6.233], [0.002, 9.537, 9.855], [1.636, 5.669, 6.493], [1.364, 0.702, 7.089], [2.882, 3.427, 8.075], [0.218, 9.659, 3.748], [3.282, 6.982, 4.023], [2.348, 7.916, 8.528], [2.527, 3.578, 3.484], [8.824, 8.754, 1.923], [9.421, 1.516, 8.291], [0.336, 8.585, 6.67], [7.931, 3.161, 10.397], [7.255, 0.681, 1.299], [4.291, 4.231, 5.235]], "Ca": [[7.087, 2.787, 3.468], [5.627, 9.133, 3.373]], "La": [[7.478, 6.827, 9.78], [2.561, 8.595, 1.212], [0.171, 1.274, 1.405], [5.034, 7.184, 6.782], [0.168, 4.926, 9.792], [6.607, 3.648, 7.221]], "O": [[7.406, 9.898, 5.135], [4.539, 7.143, 2.78], [5.296, 5.71, 0.509], [6.789, 0.257, 10.282], [7.851, 1.955, 5.621], [9.926, 0.634, 9.695], [2.346, 5.066, 1.093], [4.251, 3.725, 7.063], [1.703, 10.51, 10.523], [3.487, 9.011, 7.738], [3.505, 3.968, 9.636], [5.903, 5.647, 8.428], [9.33, 7.899, 6.298], [6.717, 5.044, 2.87], [6.334, 2.875, 9.7], [8.041, 5.159, 6.016], [3.735, 1.883, 0.352], [9.467, 3.128, 4.087], [3.532, 6.686, 8.875], [8.256, 4.778, 0.391], [1.563, 4.5, 7.762], [10.08, 0.62, 3.887], [5.644, 5.362, 5.441], [2.21, 1.759, 8.274], [9.476, 8.531, 3.581], [3.976, 4.612, 3.311], [5.776, 1.59, 1.739], [8.84, 8.822, 9.466], [8.91, 5.745, 3.643], [6.251, 9.038, 8.186], [9.215, 6.013, 8.442], [5.315, 0.611, 6.548], [7.554, 9.912, 2.237], [1.776, 10.02, 2.999], [1.339, 7.251, 7.212], [10.408, 1.551, 6.717], [1.181, 8.067, 9.829], [4.448, 0.547, 9.157], [1.081, 2.905, 0.033], [3.073, 5.861, 5.473], [8.945, 3.087, 8.917], [7.978, 7.318, 1.414], [1.029, 9.262, 5.249], [10.234, 9.462, 1.152], [7.968, 0.559, 7.782], [2.889, 3.003, 5.068], [1.051, 4.521, 3.457], [4.219, 9.996, 1.533], [6.927, 7.461, 4.691], [1.825, 7.133, 3.057], [2.574, 2.338, 2.286], [4.111, 0.521, 3.895], [0.662, 9.826, 7.869], [3.735, 8.506, 4.837], [8.352, 2.069, 1.188], [5.412, 2.783, 4.97], [0.048, 5.463, 5.792], [2.667, 0.549, 5.932], [10.314, 5.901, 1.359]]}}, "structure_relaxed_by_dft": {"cubic_cell_side_angstrom": 10.617, "positions_angstrom": {"Al": [[8.588, 5.731, 1.908], [2.693, 3.398, 0.591], [2.819, 0.934, 9.738], [7.199, 5.76, 4.513], [4.526, 5.427, 9.607], [4.135, 1.574, 5.372], [9.299, 6.138, 6.742], [4.828, 10.11, 7.874], [7.609, 9.967, 9.019], [9.56, 1.752, 5.122], [5.117, 5.575, 2.246], [1.214, 5.749, 2.208], [2.725, 9.978, 4.604], [5.423, 1.516, 10.337], [8.332, 8.485, 4.93], [4.019, 1.043, 2.144], [10.129, 4.69, 4.322], [7.088, 0.533, 6.246], [0.008, 9.561, 9.858], [1.636, 5.68, 6.503], [1.367, 0.71, 7.102], [2.888, 3.439, 8.087], [0.218, 9.684, 3.767], [3.276, 7.003, 4.035], [2.362, 7.911, 8.538], [2.536, 3.572, 3.487], [8.849, 8.771, 1.924], [9.433, 1.524, 8.307], [0.335, 8.605, 6.689], [7.935, 3.174, 10.41], [7.262, 0.684, 1.295], [4.302, 4.234, 5.236]], "Ca": [[7.1, 2.794, 3.478], [5.635, 9.127, 3.363]], "La": [[7.497, 6.845, 9.805], [2.531, 8.622, 1.225], [0.156, 1.278, 1.398], [5.041, 7.188, 6.784], [0.159, 4.927, 9.81], [6.623, 3.659, 7.227]], "O": [[7.44, 9.924, 5.152], [4.548, 7.137, 2.807], [5.293, 5.722, 0.513], [6.793, 0.26, 10.294], [7.869, 1.967, 5.643], [9.931, 0.641, 9.714], [2.357, 5.062, 1.104], [4.255, 3.757, 7.073], [1.696, 10.533, 10.529], [3.496, 9.018, 7.761], [3.511, 3.97, 9.652], [5.926, 5.666, 8.448], [9.351, 7.906, 6.303], [6.731, 5.053, 2.874], [6.335, 2.886, 9.72], [8.041, 5.185, 6.03], [3.735, 1.881, 0.347], [9.473, 3.142, 4.096], [3.541, 6.668, 8.857], [8.276, 4.787, 0.393], [1.569, 4.517, 7.78], [10.095, 0.628, 3.904], [5.649, 5.377, 5.439], [2.214, 1.77, 8.287], [9.493, 8.559, 3.586], [3.997, 4.591, 3.317], [5.775, 1.584, 1.737], [8.859, 8.842, 9.483], [8.928, 5.757, 3.652], [6.265, 9.053, 8.194], [9.233, 6.025, 8.455], [5.329, 0.61, 6.56], [7.57, 9.927, 2.229], [1.78, 10.047, 3.02], [1.343, 7.268, 7.218], [10.424, 1.558, 6.736], [1.198, 8.083, 9.842], [4.453, 0.55, 9.164], [1.076, 2.914, 0.041], [3.07, 5.865, 5.472], [8.945, 3.095, 8.928], [8.003, 7.329, 1.429], [1.028, 9.295, 5.271], [10.263, 9.475, 1.15], [7.981, 0.567, 7.799], [2.909, 2.995, 5.069], [1.059, 4.519, 3.466], [4.216, 10.004, 1.533], [6.94, 7.481, 4.689], [1.821, 7.14, 3.061], [2.585, 2.334, 2.285], [4.118, 0.517, 3.902], [0.66, 9.852, 7.888], [3.734, 8.523, 4.849], [8.358, 2.077, 1.182], [5.43, 2.783, 4.992], [0.046, 5.462, 5.803], [2.679, 0.553, 5.952], [10.337, 5.891, 1.369]]}}, "run_times": ["melt and quench on the learned potential PET-MAD-S 1.6 (with VASP's single points, to correct its pressure), 6 runs (99 atoms): 4,922 to 5,041 s each on 4 vCPUs (AMD EPYC).", "r²SCAN+rVV10 relaxation in VASP, 6 runs (99 atoms): 237 to 470 s each on 16 vCPUs (AMD EPYC, Intel Xeon).", "r²SCAN response to a field in VASP, 4 runs (99 atoms): 970 to 1,777 s each on 16 vCPUs (AMD EPYC, Intel Xeon).", "r²SCAN+rVV10 force constants in VASP, 4 runs (99 atoms): 566 to 675 s each on 16 vCPUs (AMD EPYC, Intel Xeon).", "r²SCAN+rVV10 elastic constants in VASP, 6 runs (99 atoms): 755 to 1,412 s each on 16 vCPUs (AMD EPYC, Intel Xeon).", "HSE06 levels in VASP, 4 runs (99 atoms): 205 to 262 s each on 16 vCPUs (AMD EPYC).", "r²SCAN optical spectrum in VASP, 4 runs (99 atoms): 536 to 860 s each on 16 vCPUs (AMD EPYC, Intel Xeon)."]}